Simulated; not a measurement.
{"formula": "CaSn2S3", "space_group": "I4/mmm", "property": "dielectric response", "method": {"name": "r²SCAN perturbation theory, at 0 K", "program": "dft", "known_error": "In our tests against measurements, in r²SCAN, electronic permittivities of main-group and closed-shell compounds were typically 4% too high (65 crystals)."}, "notes": ["In our tests on crystals that have gaps under 1.5 eV and no Pb or Bi, the electronic permittivity was up to 40% off.", "The indices and the reflectance, at normal incidence, hold well below the gap and above the vibrations, and the polarisability is by Clausius and Mossotti's relation. A single permittivity is a mean over directions, and the single index and the reflectance follow from the mean electronic permittivity. The principal indices are listed lowest first, and the birefringence is their spread.", "Tensors have x along a and y in the plane of a and b, and a Born tensor is that of the atom at its site's listed position, with a row for each direction of the field. An element's sites are numbered in the structure's order.", "The listed frequencies are harmonic, at Γ and transverse, with each degenerate set given once, and a negative one is imaginary. Stability away from Γ wasn't calculated.", "The values leave out spin–orbit coupling."], "caution": "Some of these results are doubtful; see the notes after them.", "structure": {"cell": {"a": 4.086, "c": 17.423}, "sites": [["Ca", "2a", 0, 0, 0], ["Sn", "4e", 0, 0, 0.3358], ["S", "2b", 0, 0, 0.5], ["S", "4e", 0, 0, 0.1625]], "relaxed_in": "r²SCAN", "starting_structure": "a calculated one from the Alexandria database"}, "values": {"static_permittivity": null, "electronic_permittivity": 18.1, "ionic_permittivity": null, "refractive_index": 4.25, "principal_refractive_indices": [3.41, 4.619, 4.619], "birefringence": 1.21, "reflectance_below_the_gap": 0.384, "electronic_polarisability_Å3_per_formula_unit": 29.5, "static_permittivity_tensor": null, "electronic_permittivity_tensor": [[21.3, 0, 0], [0, 21.3, 0], [0, 0, 11.6]], "born_charges_e": [{"site": "Ca", "mean": 2.14, "tensor": [[2.07, 0, 0], [0, 2.07, 0], [0, 0, 2.26]]}, {"site": "Sn", "mean": 5.09, "tensor": [[5.49, 0, 0], [0, 5.49, 0], [0, 0, 4.29]]}, {"site": "S1", "mean": -2.82, "tensor": [[-2.02, 0, 0], [0, -2.02, 0], [0, 0, -4.43]]}, {"site": "S2", "mean": -4.74, "tensor": [[-5.52, 0, 0], [0, -5.52, 0], [0, 0, -3.2]]}], "infrared_active_frequencies_cm-1": [-71, 78, 87, 201, 213, 222], "permittivity_that_each_adds": null, "other_optical_frequencies_cm-1": [-85, 55, 88, 199], "highest_polar_longitudinal_frequency_cm-1": 275}, "ground_state": {"method": "r²SCAN", "program": "dft", "energy_above_hull_meV_per_atom": 75, "magnetic_order": "none"}, "notes_on_the_results": {"notes": ["The least direct gap is only 0.39 eV in r²SCAN, whose gaps are usually too narrow, so the electronic permittivity and the figures that grow with it may be too large. In our tests r²SCAN's ε∞ was 7% above measurement in GaAs, but 29% in Cu₂O, whose band edge has d states.", "The static permittivity is too unsure to count as a result. A vibration at Γ is imaginary, at 85i cm⁻¹, so in r²SCAN the crystal would distort, unless zero-point motion or heat holds it. The ions' response holds only at a minimum. Moving the atoms along the vibration at 85i cm⁻¹ would lower the space group to C2/m, or further, depending on how its components are combined. From the electrons and the real vibrations alone, the static permittivity would be 26.2 in the plane of a and b and 79.9 along c, with a mean of 44.1. That leaves out a polar vibration that came out imaginary or at zero, so a real crystal's value may be far higher for a field along that vibration's dipole.", "The lowest optical vibration's kinetic energy is 80% S and 20% Sn, and the highest one's 57% S and 43% Ca.", "By site, the lowest vibration's kinetic energy is 80% S2 and 20% Sn.", "The structure's symmetry forbids piezoelectricity.", "The remaining notes are on the crystal's structure and ground state.", "In r²SCAN, a gap as narrow as this crystal's is often half the real one, or less."]}, "run_times": {"this_property": ["r²SCAN DFPT Γ-point phonons, permittivity and Born charges with their ground state (6 atoms, 243 k-points, 1,125-point k-mesh for the density and further k-points of its own for the field's response): 48 s on 16 vCPUs (Intel Xeon)."]}}